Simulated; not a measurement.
{"formula": "Sc4Ir3In", "space_group": "P4/mmm", "property": "optical response and colour of a metal", "method": {"name": "r²SCAN", "program": "dft", "known_error": "In our tests on 21 metals, its reflectance near 633 nm missed the measured one by 4 percentage points in the median, but by 19 to 28 in copper, TiN and AuAl₂, and in an earlier test by 38 in VN."}, "notes": ["The spectrum is that of independent particles, without local fields or spin–orbit coupling. The free electrons' damping isn't calculated, but taken as 0.1 eV. The transitions between bands are smeared by 0.1 eV, and their lifetimes, which would smooth peaks and dips, are left out.", "A reflectance is a flat surface's at normal incidence, and the colour is that of its mirror reflection in daylight. They and ε are means over polarisations. The film is free-standing and has that mean ε, and the sunlight is AM1.5G. The sphere is far smaller than the wavelength, and a value for a range is a mean over photon energy. The dip is the lowest clear local minimum from 390 to 750 nm, and its place is only rough.", "These are the figures of the magnetic order that is given, and can change much with that order. The plasma energy and colour can be far off if the moments are false.", "The lowest plasmon is taken as the first energy at which ε₁ rises through zero with an ε₂ under 2, or under 5 if that zero is sharp. The strongest peak of energy loss can lie far higher. Over 8 eV ε₁ often grazes zero, so the plasmon can be many eV wide, and another zero could have counted. Its energy hasn't been tested against measurement."], "caution": "The crystal's structure or ground state is in some doubt; see the notes after the results.", "structure": {"cell": {"a": 4.579, "c": 6.793}, "sites": [["Sc", "4i", 0, 0.5, 0.2362], ["Ir", "1a", 0, 0, 0], ["Ir", "1b", 0, 0, 0.5], ["Ir", "1c", 0.5, 0.5, 0], ["In", "1d", 0.5, 0.5, 0.5]], "relaxed_in": "r²SCAN", "starting_structure": "a calculated one from the Alexandria database"}, "values": {"unscreened_plasma_energy_of_free_electrons_eV": 4.37, "least_unscreened_plasma_energy_over_polarisations_eV": 3.78, "polarisation_of_plasmon_and_onset": "along c", "lowest_plasmon_eV": 13.22, "interband_onset_eV": null, "reflectance_percent": {"450 nm": 34, "550 nm": 37, "633 nm": 51, "650 nm": 53}, "permittivity_at_633_nm": {"ε1": -3.5, "ε2": 10}, "dip_in_reflectance": {"wavelength_nm": 500, "reflectance_percent": 31}, "interband_ε2": {"0.5 eV": 43, "0.75 eV": 54, "1 eV": 46, "1.25 eV": 30, "1.5 eV": 19, "2 eV": 9.5, "3 eV": 10, "5 eV": 15}, "plasmonic_quality_−ε1/ε2_at_633_nm": 0.35, "colour_CIELAB": {"L*": 69, "a*": 11, "b*": 7, "C*": 13}, "sunlight_absorbed_by_an_opaque_piece_percent": 43, "daylight_through_a_10_nm_film_percent": 46, "width_of_hyperbolic_range_eV": 0.0, "absorption_of_a_small_sphere_in_water_um2_per_um3": {"400 to 700 nm": 19, "700 to 1350 nm": 5.7}, "mean_interband_ε2_from_800_to_2500_nm": 39}, "ground_state": {"method": "r²SCAN", "program": "dft", "energy_above_hull_meV_per_atom": 78, "magnetic_order": "ferromagnetic", "kind_of_order_is_decided_in_this_method": false}, "notes_on_the_results": {"notes": ["The free electrons' plasma energy is 4.37 eV (3.8 across c and 5.3 along c). The plasmon is given for light polarised along c, where the crystal conducts best. That polarisation's ε₁ first rises through zero at 2.22 eV, but with an ε₂ of 7.6 that is too damped to count as a plasmon. The lowest zero that is sharp, or has little loss, is the plasmon at 13.22 eV.", "Up to 8 eV, the mean ε₂ of the transitions between bands has local peaks of 55 at 0.8 eV and 17 at 4.3 eV. For light polarised along c, the ε₂ of the transitions between bands is already over 1 at 0.3 eV, the lowest energy that is looked at, so no onset is given. A clear window, in which it stays under 1 just above the plasmon, is looked for only where the plasmon lies under 5 eV.", "Between 0.5 and 5 eV, a small sphere of it in water absorbs with its most prominent peak at 2.17 eV, where its cross-section for each volume is 24 μm² per μm³ and ε is −0.76 + 7.9i for the polarisation that absorbs most. By 5 eV that cross-section has risen further, to 35. The sphere's plasmon needs ε₁ near −3.5 and a small ε₂.", "From 0.58 eV to 0.88 eV, ε₁ is negative for one polarisation and positive for another, and that is the widest of several such stretches. But to count as hyperbolic it has to be larger in size than ε₂ in both, and no such range is 0.05 eV wide. Within that stretch it comes nearest at 0.72 eV, where ε is 10 + 60i across c and −36 + 53i along c.", "The remaining notes are on the crystal's structure and ground state.", "The magnetic order is undecided, since the lowest states are too close to rank with confidence. DFT often gives a metal weak moments that the real one lacks, so this one's may not be real."]}, "run_times": {"this_property": ["r²SCAN single point with independent-particle optics (8 atoms, 648 k-points, 324-point k-mesh for the optics, 134 bands, k·p interpolation between the k-points, spin-polarised): 2.6 min on 4 vCPUs (Intel Xeon)."]}}